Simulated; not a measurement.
{"formula": "AlNbO4", "space_group": "C2/m", "property": "point defect", "of": {"defect": "Mg on Al's site"}, "method": {"name": "DD-RSH-CAM supercell at one k-point, with the atoms held where r²SCAN left them after a search in PBEsol, and corrected for its size", "program": "VASP 6.6.1, with our DFT code for the band gap and the permittivities, and pydefect 0.10.1 for the correction", "known_error": "Four deep acceptors' levels were 0.4 to 1.2 eV deeper than measured."}, "notes": ["Charges from +1 to −1 were calculated, in a supercell of 96 atoms whose images lie 10.0 Å apart. There, at one mean-value k-point, away from Γ, VASP relaxed nine defect structures with PBEsol, and then, with r²SCAN, the best at each charge that the defect held. A relaxation stops, often at its first step in the second functional, once it is predicted to gain under 4 meV more in the first or 8 meV in the second, and that gain is counted. One that runs out of steps may have up to 50 meV left. The size correction (after Kumagai and Oba) uses a static permittivity of 8.0 to 14.4 by axis.", "VASP then ran DD-RSH-CAM on three of the defect's structures and on the perfect cell, with the atoms held. Those are the states that were stable in r²SCAN or might become so, and the hybrid hasn't tested any other charge. The valence-band top is the perfect cell's highest level, moved by r²SCAN's step from its k-point to the true top, and the gap of 6.2 eV is DD-RSH-CAM's by our DFT code. DD-RSH-CAM's share of exact exchange falls from 100% at short range to 26% at long range, which is the inverse of the crystal's electronic permittivity, and is half way between at 0.3 Å. Where a band edge is made of d levels whose shell isn't full, DD-RSH-CAM's gap can be far too wide: by 1 to 3 eV in the monoxides from MnO to NiO (Liu et al., 2020, J. Phys.: Condens. Matter 32, 015502). In our tests it is 0.7 eV too wide in TiO₂, whose shell is empty, and in LiCoO₂, whose cobalt has no moment, it is 6.5 eV where HSE06 gives 4.2.", "Only the nearest neighbours are listed, so longer bonds may be left out.", "The remaining notes are on the crystal's structure and ground state.", "A crystal with this formula and space group has been made, but this one began from another, predicted structure, and needn't have the same arrangement of atoms.", "In a wide-gap oxide of Ti, V, Nb, Ta, Mo or W, the gap in r²SCAN is typically 0 to 15% below the measured edge of absorption, by our tests."], "caution": "Some of these results are doubtful; see the notes after them.", "structure": {"cell": {"a": 11.828, "b": 3.769, "c": 6.611, "beta": 105.91}, "sites": [["Al", "4i", 0.0994, 0, 0.1814], ["Nb", "4i", 0.1905, 0, 0.7521], ["O", "4i", 0.0624, 0, 0.8778], ["O", "4i", 0.1291, 0, 0.4748], ["O", "4i", 0.2659, 0, 0.1721], ["O", "4i", 0.3651, 0, 0.8056]], "relaxed_in": "r²SCAN", "starting_structure": "a calculated one from the Materials Project"}, "values": {"host_band_gap_eV": 6.23, "stable_charges": [0, -1], "further_charges_may_be_stable": true, "transition_levels": [{"charges": "0/-1", "above_valence_band_eV": 2.57, "below_conduction_band_eV": 3.66}]}, "ground_state": {"method": "r²SCAN", "program": "our DFT code", "energy_above_hull_meV_per_atom": 51, "magnetic_order": "none"}, "notes_on_the_results": {"notes": ["As the Fermi level rises through the gap, the defect's charge goes from 0 to −1. (0/−1) lies 2.57 eV above the valence-band top and 3.66 eV below the conduction-band bottom. No positive state was found to be stable in the gap (but no starting structure put a second hole into the first one's distortion).", "Counting from the valence-band top, the study from r²SCAN's energies, in HSE06's gap of 4.7 eV, has (0/−1) at 1.44 eV. That puts (0/−1) 3.23 eV below HSE06's conduction-band bottom. That study's energy at a charge of 0 isn't plain r²SCAN's, whose self-interaction tends to spread a carrier. The trapped hole's energy is taken from its orbital, as calculated in the same structure without that carrier.", "At a charge of −1, it has 6 O at 1.94 to 2.12 Å, where Al had 6 O at 1.84 to 1.99 Å. At a charge of 0, with one unpaired electron and 85% of the atoms' spin on one O, it has 6 O at 1.93 to 2.15 Å, where Al had 6 O at 1.84 to 1.99 Å.", "At a charge of 0, DD-RSH-CAM leaves a force of 0.9 eV/Å, net of any in the perfect cell, on an atom, so that state might gain up to some tenths of an eV by relaxing. With self-interaction taken out, the study in r²SCAN traps a hole 1.44 eV from the valence-band top, at a charge of 0. Methods can differ by half an eV or more on such a carrier, even on one structure.", "The remaining notes are on the crystal's structure and ground state.", "The crystal lies 51 meV per atom above another structure of this formula, one from the Materials Project in space group C2/m too but with its atoms arranged differently."]}, "run_times": {"this_property": ["Our DFT code, r²SCAN DFPT permittivity and Born charges with their ground state (12 atoms, 72 k-points, further k-points of its own for the field's response): 9 s on 16 vCPUs (AMD EPYC).", "Our DFT code, RPA@r²SCAN dielectric matrix at one q-point with its ground state (12 atoms, 4 k-points, 1,272 empty bands, 150 eV screening cutoff): 21 s on 16 vCPUs (Intel Xeon).", "Our DFT code, DD-RSH-CAM single point (12 atoms, 36 k-points): 22 s on 16 vCPUs (Intel Xeon).", "Our DFT code, DD-RSH-CAM's screened stand-in single point with band energies (12 atoms, 36 k-points, bands at 4 k-points): 47 s on 16 vCPUs (Intel Xeon).", "Our DFT code, r²SCAN single point (12 atoms, 72 k-points): 9 s on 4 vCPUs (AMD EPYC).", "Our DFT code, HSE06 single point with band energies (12 atoms, 36 k-points, bands at 4 k-points): 29 s on 16 vCPUs (AMD EPYC).", "Our DFT code, r²SCAN single point with band energies (12 atoms, 128 k-points, bands at 4 k-points): 12 s on 4 vCPUs (AMD EPYC).", "Our DFT code, r²SCAN DFPT Γ-point phonons, permittivity and Born charges with their ground state (12 atoms, 72 k-points, further k-points of its own for the field's response): 18 s on 16 vCPUs (AMD EPYC).", "pydefect, finite-size charge corrections, 19 runs: 2 to 3 s each on 4 vCPUs, summing to 43 s.", "Its runs, timed or not, include those on the perfect crystal, and the semilocal search for the defect's structures."]}}